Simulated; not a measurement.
{"formula": "Sm2Cu(SO4)2(TeO3)2", "space_group": "P-1", "property": "magnetic ordering temperature, exchange couplings and magnons", "method": {"name": "r²SCAN+U (U = 3 eV on Cu) fit to collinear orders' energies, with a classical Monte Carlo", "program": "Our DFT code and UppASD 6.0.2", "known_error": "Our tests had too few crystals with such spins to give its error."}, "notes": ["These values belong to the calculated collinear order, which may well not be the real one, and another order would have others.", "The couplings are from the energies of collinear orders, with the relaxed crystal held. 14 runs were made, in cells of up to 42 atoms. The k-meshes have 18 to 27 points.", "Without a U, this fit gave KCuF₃ five times its measured temperature, so with spins on Cu its temperatures may be far too high.", "The model leaves out anisotropy, which can hold a collinear order against a small gain.", "The Curie–Weiss temperature is much rougher than an ordering temperature, and can have the wrong sign where couplings compete.", "A coupling's neighbours are the number of such pairs that an atom of its first site has, on average.", "With the same couplings, quantum spins S would have mean-field and Curie–Weiss temperatures (S + 1)/S times as large as these classical ones.", "With a U the couplings and magnons may still be too strong. Classical spins order too low, which can hide that in the temperature.", "The values leave out spin–orbit coupling.", "The remaining notes are on the crystal's structure and ground state.", "Sm is calculated as trivalent, with its 4f electrons held in the core, so their moment and levels are left out. Its PAW file is pslibrary's, regenerated with an added f projector that was set by agreement with VASP.", "Sm's empty 4f level may really lie below the conduction band, and narrow the gap.", "VASP's runs for spin–orbit coupling didn't start from the ground state's filling of the orbitals, and with a U they may have ended in others.", "In our tests on ten oxides and oxychlorides of divalent Cu, the gap in r²SCAN with a U missed measured ones by 0.4 eV on average, and was from 1.0 too narrow to 0.4 too wide.", "The ground state's values with spin–orbit coupling are our DFT code's without it, plus the changes that VASP finds in r²SCAN+U, since our DFT code can't add it with our PAW files that hold 4f electrons in the core.", "r²SCAN+U can choose the wrong magnetic order, or give one to a crystal that really has none."], "caution": "Some of these results are doubtful; see the notes after them.", "values": {"neel_temperature_without_4f_moments_K": null, "mean_field_temperature_without_4f_moments_K": 7.2, "curie_weiss_temperature_without_4f_moments_K": -7.2, "model_keeps_the_order": false, "magnon_bandwidth_meV": null, "mean_spins_with_what_they_induce_μB": {"Cu": 1.0}, "chief_couplings": [{"pair": "Cu–Cu", "distance_Å": 5.21, "neighbours": 2, "spins": "opposed", "J_meV": -0.92}, {"pair": "Cu–Cu", "distance_Å": 7.94, "neighbours": 2, "spins": "parallel", "J_meV": 0.0}, {"pair": "Cu–Cu", "distance_Å": 8.24, "neighbours": 2, "spins": "parallel", "J_meV": 0.0}, {"pair": "Cu–Cu", "distance_Å": 8.38, "neighbours": 2, "spins": "parallel", "J_meV": 0.0}, {"pair": "Cu–Cu", "distance_Å": 8.46, "neighbours": 2, "spins": "opposed", "J_meV": 0.0}, {"pair": "Cu–Cu", "distance_Å": 8.96, "neighbours": 2, "spins": "opposed", "J_meV": -0.01}, {"pair": "Cu–Cu", "distance_Å": 9.15, "neighbours": 2, "spins": "opposed", "J_meV": 0.0}]}, "structure": {"cell": {"a": 5.213, "b": 7.943, "c": 8.237, "alpha": 62.33, "beta": 74.12, "gamma": 85.5}, "sites": [["Sm", "2i", 0.0685, 0.2494, 0.5197], ["Cu", "1a", 0, 0, 0], ["Te", "2i", 0.4909, 0.7311, 0.1499], ["S", "2i", 0.2531, 0.7456, 0.754], ["O", "2i", 0.1355, 0.7476, 0.9354], ["O", "2i", 0.1456, 0.5839, 0.745], ["O", "2i", 0.1786, 0.9183, 0.5953], ["O", "2i", 0.2534, 0.9277, 0.1533], ["O", "2i", 0.2602, 0.5623, 0.3849], ["O", "2i", 0.272, 0.1856, 0.7617], ["O", "2i", 0.4542, 0.2602, 0.2809]], "relaxed_in": "r²SCAN+U (U = 3 eV on Cu)", "starting_structure": "a measured one from the Crystallography Open Database"}, "ground_state": {"method": "r²SCAN+U", "program": "our DFT code", "energy_above_hull_meV_per_atom": 0, "magnetic_order_without_4f_moments": "antiferromagnetic"}, "notes_on_the_results": {"notes": ["They are fitted to E = −Σ J e·e over pairs of unit vectors, so a positive J favours parallel spins. There are 7 couplings, out to 9.2 Å, which take in those of longer bonds. They have as many terms as there are energies, so nothing tests the fit. The 4f spins of Sm are left out, since those electrons are held in the core. So these results are for the other spins alone. In the real crystal the 4f spins couple to those, which can change the order, its temperature and its magnons, most where the other spins' own couplings are weak.", "All of one atom's couplings add up to: Cu +1.86 meV. In such a sum each counts as positive where it favours this order. In the model, parallel spins lie 1.9 meV per spin above this order, with the structure held.", "Cooled in UppASD, the model ends in another collinear order, under 0.01 meV per spin below this order. That gain is 0.2% of the cooled state's energy. In that state the Cu–Cu pairs at 7.94 Å that are parallel in this order have a mean cosine of −1.00, and the Cu–Cu pairs at 8.46 Å that are opposed in this order have a mean cosine of +1.00.", "In a classical Monte Carlo (UppASD) the cooled state orders at 0.83 K, against 7.2 K in mean field. Since that state isn't the collinear order that was calculated, only the mean-field figure, which is nearly the same for both, is given as a value. Its couplings of over a twentieth of the strongest join the spins only into chains. The Monte Carlo's figure then rests on what little holds the order together, and on the shape of the sample that was simulated, so it isn't given as a value. Whether and where the real crystal orders would also depend on quantum fluctuations and on the anisotropy, which is left out."]}, "run_times": {"this_property": ["Our DFT code, r²SCAN+U single point, 14 runs (42 atoms, spin-polarised): from 17 s (18 k-points) to 38 s (24 k-points) on 16 vCPUs (AMD EPYC), summing to 6.3 min.", "UppASD, classical Heisenberg Monte Carlo temperature scan with the model's ground state and spin waves (2 spins and 14 couplings per cell, supercells of some thousands of spins): 37 s on 16 vCPUs (AMD EPYC).", "Together these used 1.8 vCPU-hours."]}}